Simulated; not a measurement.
{"formula": "SrPt2Al2", "space_group": "I4/mmm", "property": "surface energy and work function", "of": {"face": "(0 0 1)", "terminations": ["Pt, with 2 Al at 1.41 Å beneath it as cut", "Sr, with Pt at 1.42 Å beneath it as cut"]}, "method": {"name": "r²SCAN on a slab", "program": "dft", "known_error": "In our r²SCAN tests, work functions were 0.2 eV too low on average and up to 0.7 (37 faces of 16 crystals), and five elements' mean surface energies within 21% of measurement; compounds' are untested."}, "notes": ["The surface stress is rough: in our test on one face of a metal, it went from 0.8 to 1.9 N/m with the mesh and the thickness.", "The cut breaks 22.9 Sr–Al (3.52 Å), 22.9 Sr–Pt (3.28 Å) and 5.7 Pt–Pt (2.85 Å) bonds per nm², for the two new faces together.", "The slab's two sides differ, so its energy and stress are their means, and any pair of numbers is in the order of the terminations.", "The slab is bare and stoichiometric. A learned potential (PET-OMat) chose its cut and starting positions, from which r²SCAN relaxed it, with its middle held. A reconstruction may have been missed, and no other thickness was tried.", "The values leave out spin–orbit coupling."], "structure": {"cell": {"a": 4.183, "c": 11.329}, "sites": [["Sr", "2a", 0, 0, 0], ["Pt", "4e", 0, 0, 0.3743], ["Al", "4d", 0, 0.5, 0.25]], "relaxed_in": "r²SCAN", "starting_structure": "a calculated one from the Open Quantum Materials Database", "slab": {"atoms": 15, "thickness_A": 17.0, "surface_cell": {"a": 4.18, "b": 4.18, "gamma": 90.0}}}, "values": {"mean_surface_energy_J_per_m2": 1.17, "work_function_eV": [4.42, 2.12], "mean_tensile_surface_stress_averaged_over_directions_N_per_m": 0.7, "outer_atoms_move_out_from_slab_middle_A": [{"Pt": -0.07}, {"Sr": -0.1}]}, "ground_state": {"method": "r²SCAN", "program": "dft", "energy_above_hull_meV_per_atom": 0, "magnetic_order": "none"}, "notes_on_the_results": {"notes": ["Another cut of this face gives 1.13 J/m²."]}, "run_times": {"this_property": ["The learned potential PET-OMat, first guess at the structure, which DFT may not use (5 atoms): 12 s on 4 vCPUs (AMD EPYC).", "The learned potential PET-OMat, screening and relaxations of candidate slabs, 3 runs (at most 112 atoms): from 33 s (1 face) to 2.5 min (13 faces) on 16 vCPUs (AMD EPYC), summing to 3.7 min.", "r²SCAN relaxation in a fixed cell (30 atoms, 45 k-points, cell with vacuum, 4 steps): 4 s on one H100 GPU.", "r²SCAN single point, 4 runs: from 44 s (5 atoms, 2,028 k-points) to 5.1 min (30 atoms, 91 k-points, cell with vacuum) on 4 vCPUs (Intel Xeon), summing to 7.9 min.", "r²SCAN relaxation in a fixed cell, 4 runs (cell with vacuum): from 22 s (15 atoms, 81 k-points, 4 steps) to 2.5 min (40 atoms, 30 k-points, 6 steps) on 16 vCPUs (Intel Xeon), summing to 5.5 min.", "r²SCAN single point, 2 runs: 64 s (15 atoms, 169 k-points, cell with vacuum) and 82 s (5 atoms, 2,873 k-points) on 4 vCPUs (Intel Xeon).", "r²SCAN single point, 4 runs: from 49 s (10 atoms, 1,071 k-points) to 2.6 min (40 atoms, 63 k-points, cell with vacuum) on 16 vCPUs (Intel Xeon), summing to 5.9 min.", "Together these used 4.7 vCPU-hours and 4 s of an H100.", "These runs were for 5 cuts of its faces together."]}}